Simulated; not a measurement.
{"material": "R-3m PdCoO₂(01-12) on Cmcm Pd₃Te₂(110)", "family": "joints between two conductors", "design": {"substrate": "Pd3Te2", "film": "PdCoO2", "fit": 1}, "method": "One abrupt interface between two stoichiometric slabs in vacuum, at 0 K, with the film strained to the substrate. Each crystal was relaxed beforehand in r²SCAN+rVV10 in VASP. The learned potential PET-MAD ranked its faces and endings, and with D3 chose the arrangement, and but for a ferromagnet set the film's thinning and inner displacements and each slab's far face, which DFT holds as they are. r²SCAN+rVV10 in our DFT code (PAW, 480 eV, dipole correction) relaxed up to 6 Å on each side of the interface, and the same atoms of each slab alone, for up to three pairs of endings. The values are those of the pair with the highest work of separation less what its two cuts cost in the potential.", "check_against_measurements": {"summary": "The works were compared with published values for 30 pairs. The 6 pairs of solid elements, whose values rest on estimated surface energies, were 0.27 J/m² off (root mean square), but the 24 of a metal on a carbide, nitride or boride, mostly measured as liquid drops and then raised by 28% (the median by which the solid metals' calculated surface energies exceed their liquids' measured surface tensions), were 1.3 J/m² too high on average, and their differences hardly beat predicting none (1.15 against 1.26 J/m²). The work functions of 41 faces, nearly all of elements, were 0.31 eV off, and 0.11 eV too low on average. Works between other compounds, and the distance, are unchecked. About a fifth of the library was added after this comparison: most of its magnets, ordered alloys and semimetals, every crystal of over 24 atoms, and those with Pr, Nd or a noble gas.", "properties": {"work of separation": {"bar": "missed, with an error in a change of 1.18 J/m², against a bar of 0.45 and 1.44 for predicting no change", "least_change_taken_as_resolved": "1.45 J/m²"}, "contact potential": {"bar": "missed, with an error in a change of 0.41 eV, against a bar of 0.30 and 0.82 for predicting no change", "least_change_taken_as_resolved": "0.45 eV"}}}, "warnings": ["Nothing tests whether the two crystals would react, or whether this interface could be grown. Other faces, endings or oxygen contents can give very different values."], "caution": "Some of these results are doubtful; see the notes after them.", "substrate": {"formula": "Pd3Te2", "space_group": "Cmcm", "lattice_lengths_A": [3.875, 12.691, 7.969], "face": "(110)", "cells_in_the_ending": 1, "outer_planes_before_relaxing": "Pd₂Te, Pd₂ at 0.9 Å, Pd₂Te at 1.6 Å, Te₂ at 2.7 Å", "bare_work_function_eV": 4.95}, "film": {"formula": "PdCoO2", "space_group": "R-3m", "lattice_lengths_A": [2.817, 2.817, 17.74], "face": "(01-12)", "cells_in_the_ending": 1, "outer_planes_before_relaxing": "O, PdCo at 0.5 Å, O at 1.1 Å, O at 2.4 Å", "bare_work_function_eV": 5.0}, "fit": "6 cells of PdCoO₂(01-12) on 2 of Pd₃Te₂(110), with [20-2-1] along [1-10], in 105.7 Å² and 200 atoms; the film is strained by +4.0% and −1.9% in the plane and −0.7% along its normal", "values": {"work_of_separation_J_per_m2": 1.26, "shortest_distance_across_A": 2.12, "contact_potential_eV": 0.05}, "standard_errors": {}, "definitions": {"work_of_separation_J_per_m2": "The energy to part the interface into two relaxed slabs, with the film still strained.", "shortest_distance_across_A": "The shortest distance between an atom of the substrate and one of the film.", "contact_potential_eV": "The film's work function less the substrate's, on the bare faces that join."}, "search": ["the learned potential PET-MAD, with D3's dispersion, relaxed 64 placings of 3 pairs of endings, and has a work of separation of 1.39 J/m² for this one", "Pd₃Te₂ ends, before relaxing and in one cell of its face, in Pd₂Te, Pd₂ at 0.9 Å, Pd₂Te at 1.6 Å, Te₂ at 2.7 Å", "PdCoO₂ ends, before relaxing and in one cell of its face, in O, PdCo at 0.5 Å, O at 1.1 Å, O at 2.4 Å"], "other_endings": ["in the same DFT with Pd₃Te₂ ending in Te, Pd₂Te at 1.2 Å, Pd₂ at 1.9 Å, Pd₂Te at 2.6 Å, which ranks 0.28 J/m² behind: contact potential +0.14 eV and work of separation 0.92 J/m²", "in the same DFT with Pd₃Te₂ ending in Te₂, Pd₂Te at 1.2 Å, Pd₂ at 1.9 Å, Pd₂Te at 2.6 Å, which ranks 0.35 J/m² behind: contact potential +0.34 eV and work of separation 0.90 J/m²"], "bonding": "shortest distance across 2.12 Å (O–Pd, the film's atom first); contacts within 1.17 times their covalent radii and 0.7 Å of both atoms' shortest: O–Pd 3.8 per nm² at 2.12–2.23 Å, O–Te 0.9 per nm² at 2.16 Å, Co–Pd 5.7 per nm² at 2.58–2.88 Å, Pd–Te 1.9 per nm² at 2.63–2.75 Å, Pd–Pd 9.5 per nm² at 2.68–3.22 Å", "structure": {"cell_A": [[6.635, 0.0, 0.0], [0.0, 15.939, 0.0], [0.0, 0.0, 38.4]], "symbols": "Te Te Te Pd Pd Pd Pd Pd Pd Te Te Te Te Pd Pd Pd Pd Pd Pd Te Te Te Te Pd Pd Pd Pd Pd Pd Te Te Te Te Pd Pd Pd Pd Pd Pd Te Te Te Te Pd Pd Pd Pd Pd Pd Te Te Te Te Pd Pd Pd Pd Pd Pd Te Te Te Te Pd Pd Pd Pd Pd Pd Te Te Te Te Pd Pd Pd Pd Pd Pd Te O Co Pd O O Co Pd O O Co Pd O O Co Pd O O Co Pd O O Co Pd O O Co Pd O O Co Pd O O Co Pd O O Co Pd O O Co Pd O O Co Pd O O Co Pd O O Co Pd O O Co Pd O O Co Pd O O Co Pd O O Co Pd O O Co Pd O O Co Pd O O Co Pd O O Co Pd O O Co Pd O O Co Pd O O Co Pd O O Co Pd O O Co Pd O O Co Pd O O Co Pd O O Co Pd O", "substrate_atoms": 80, "positions_from_the_learned_potential_A": [[4.23, 3.9, 6.54], [4.24, 0.08, 6.54], [0.9, 5.98, 7.04], [1.92, 0.44, 7.79], [1.92, 3.56, 7.8], [3.44, 5.98, 8.02], [4.26, 2.0, 8.4], [5.88, 7.43, 8.65], [5.88, 4.54, 8.64], [0.22, 1.99, 9.07], [3.42, 4.02, 10.14], [3.42, 15.91, 10.14], [6.51, 5.97, 10.94], [0.86, 0.54, 11.31], [0.87, 3.44, 11.31], [2.43, 5.98, 11.82], [3.23, 1.99, 12.06], [4.81, 7.43, 12.55], [4.81, 4.52, 12.55], [5.76, 1.99, 12.84], [2.26, 3.98, 13.79], [2.26, 0.0, 13.79], [5.4, 5.98, 14.75], [6.35, 0.54, 15.04], [6.35, 3.44, 15.04], [1.27, 6.03, 15.62], [2.07, 2.02, 15.8], [3.71, 7.38, 16.31], [3.66, 4.53, 16.19], [4.61, 1.99, 16.51], [1.18, 4.05, 17.58], [1.17, 0.05, 17.49], [4.64, 5.73, 18.46], [6.16, 15.89, 19.64], [6.13, 3.73, 19.56], [0.61, 6.16, 19.33], [1.53, 1.8, 19.92], [3.21, 7.11, 20.02], [2.74, 4.27, 19.87], [4.26, 1.86, 19.45], [4.23, 11.87, 6.54], [4.24, 8.05, 6.54], [0.9, 13.95, 7.04], [1.92, 8.41, 7.79], [1.92, 11.53, 7.8], [3.44, 13.95, 8.02], [4.26, 9.96, 8.4], [5.88, 15.4, 8.65], [5.88, 12.51, 8.64], [0.22, 9.96, 9.07], [3.42, 11.99, 10.14], [3.42, 7.94, 10.14], [6.51, 13.94, 10.94], [0.86, 8.51, 11.31], [0.87, 11.41, 11.31], [2.43, 13.95, 11.82], [3.23, 9.96, 12.06], [4.81, 15.4, 12.55], [4.81, 12.49, 12.55], [5.76, 9.96, 12.84], [2.26, 11.95, 13.79], [2.26, 7.97, 13.79], [5.4, 13.95, 14.75], [6.35, 8.51, 15.04], [6.35, 11.41, 15.04], [1.28, 13.97, 15.58], [2.08, 9.99, 15.79], [3.67, 15.38, 16.22], [3.69, 12.49, 16.29], [4.63, 9.91, 16.45], [1.15, 11.99, 17.47], [1.31, 8.01, 17.61], [4.63, 14.04, 18.49], [5.46, 8.39, 18.58], [5.35, 11.36, 18.49], [0.22, 13.23, 19.82], [1.08, 10.17, 19.35], [2.45, 15.19, 19.58], [2.87, 12.39, 19.42], [3.72, 9.84, 19.97], [0.99, 6.34, 31.86], [1.39, 4.6, 31.34], [5.94, 7.19, 31.31], [3.06, 5.45, 30.92], [1.06, 4.74, 29.54], [2.65, 5.62, 29.06], [5.97, 5.62, 29.02], [3.14, 3.85, 28.54], [2.21, 5.8, 27.23], [2.7, 4.03, 26.72], [0.48, 6.68, 26.71], [4.29, 4.91, 26.2], [2.25, 4.22, 24.9], [3.85, 5.1, 24.38], [0.52, 5.1, 24.38], [5.44, 5.97, 23.84], [3.38, 5.29, 22.56], [4.98, 6.16, 22.0], [1.62, 6.13, 22.05], [6.54, 7.02, 21.43], [2.1, 8.99, 31.86], [2.5, 7.26, 31.34], [0.41, 9.84, 31.31], [4.17, 8.1, 30.92], [2.16, 7.39, 29.54], [3.76, 8.27, 29.06], [0.44, 8.28, 29.02], [4.24, 6.5, 28.54], [3.31, 8.46, 27.23], [3.8, 6.68, 26.72], [1.59, 9.34, 26.71], [5.4, 7.56, 26.2], [3.36, 6.87, 24.89], [4.96, 7.74, 24.37], [1.62, 7.74, 24.39], [6.54, 8.62, 23.84], [4.51, 7.92, 22.55], [6.13, 8.77, 22.01], [2.72, 8.77, 22.16], [1.03, 9.66, 21.51], [3.2, 11.65, 31.86], [3.6, 9.91, 31.34], [1.52, 12.5, 31.31], [5.27, 10.76, 30.92], [3.27, 10.05, 29.54], [4.86, 10.93, 29.06], [1.54, 10.93, 29.02], [5.35, 9.16, 28.54], [4.42, 11.11, 27.23], [4.91, 9.34, 26.72], [2.7, 12.0, 26.71], [6.5, 10.22, 26.19], [4.47, 9.52, 24.89], [6.06, 10.4, 24.36], [2.74, 10.41, 24.4], [1.02, 11.28, 23.85], [5.65, 10.58, 22.52], [0.63, 11.45, 22.02], [3.92, 11.52, 22.1], [2.19, 12.38, 21.58], [4.31, 14.31, 31.86], [4.71, 12.57, 31.34], [2.62, 15.16, 31.31], [6.38, 13.42, 30.92], [4.38, 12.71, 29.54], [5.97, 13.59, 29.06], [2.65, 13.59, 29.02], [6.46, 11.81, 28.54], [5.53, 13.77, 27.23], [6.01, 12.0, 26.72], [3.8, 14.65, 26.71], [0.97, 12.88, 26.2], [5.58, 12.17, 24.88], [0.53, 13.06, 24.37], [3.86, 13.07, 24.37], [2.12, 13.95, 23.86], [0.1, 13.24, 22.52], [1.71, 14.13, 22.04], [5.02, 14.17, 21.99], [3.25, 15.04, 21.53], [5.41, 1.02, 31.86], [5.82, 15.23, 31.34], [3.73, 1.87, 31.31], [0.85, 0.13, 30.92], [5.48, 15.36, 29.54], [0.44, 0.31, 29.06], [3.76, 0.31, 29.02], [0.93, 14.47, 28.54], [6.63, 0.49, 27.23], [0.48, 14.65, 26.72], [4.91, 1.37, 26.71], [2.08, 15.53, 26.2], [0.04, 14.83, 24.89], [1.63, 15.72, 24.38], [4.95, 15.72, 24.38], [3.22, 0.66, 23.87], [1.19, 15.91, 22.55], [2.76, 0.86, 22.05], [6.11, 0.9, 22.11], [4.35, 1.76, 21.6], [6.52, 3.68, 31.86], [0.29, 1.94, 31.34], [4.83, 4.53, 31.31], [1.96, 2.79, 30.92], [6.59, 2.08, 29.54], [1.55, 2.96, 29.06], [4.86, 2.96, 29.02], [2.03, 1.19, 28.54], [1.1, 3.14, 27.23], [1.59, 1.37, 26.72], [6.01, 4.03, 26.71], [3.18, 2.25, 26.21], [1.15, 1.55, 24.9], [2.74, 2.44, 24.39], [6.06, 2.45, 24.41], [4.33, 3.32, 23.89], [2.29, 2.64, 22.58], [3.87, 3.54, 22.06], [0.56, 3.53, 22.1], [5.44, 4.38, 21.54]], "relaxed_positions_A": [[4.23, 3.9, 6.54], [4.24, 0.08, 6.54], [0.9, 5.98, 7.04], [1.92, 0.44, 7.79], [1.92, 3.56, 7.8], [3.44, 5.98, 8.02], [4.26, 2.0, 8.4], [5.88, 7.43, 8.65], [5.88, 4.54, 8.64], [0.22, 1.99, 9.07], [3.42, 4.02, 10.14], [3.42, 15.91, 10.14], [6.51, 5.97, 10.94], [0.86, 0.54, 11.31], [0.87, 3.44, 11.31], [2.43, 5.98, 11.82], [3.23, 1.99, 12.06], [4.81, 7.43, 12.55], [4.81, 4.52, 12.55], [5.76, 1.99, 12.84], [2.26, 3.98, 13.79], [2.26, 0.0, 13.79], [5.4, 5.98, 14.75], [6.35, 0.54, 15.04], [6.35, 3.44, 15.04], [1.26, 5.97, 15.6], [2.05, 2.01, 15.78], [3.72, 7.37, 16.35], [3.67, 4.54, 16.21], [4.57, 1.99, 16.49], [1.23, 4.02, 17.56], [1.22, -0.01, 17.45], [4.71, 5.76, 18.47], [6.2, 15.91, 19.6], [6.19, 3.75, 19.56], [0.69, 6.14, 19.25], [1.57, 1.82, 19.88], [3.23, 7.11, 20.03], [2.83, 4.26, 19.81], [4.28, 1.89, 19.43], [4.23, 11.87, 6.54], [4.24, 8.05, 6.54], [0.9, 13.95, 7.04], [1.92, 8.41, 7.79], [1.92, 11.53, 7.8], [3.44, 13.95, 8.02], [4.26, 9.96, 8.4], [5.88, 15.4, 8.65], [5.88, 12.51, 8.64], [0.22, 9.96, 9.07], [3.42, 11.99, 10.14], [3.42, 7.94, 10.14], [6.51, 13.94, 10.94], [0.86, 8.51, 11.31], [0.87, 11.41, 11.31], [2.43, 13.95, 11.82], [3.23, 9.96, 12.06], [4.81, 15.4, 12.55], [4.81, 12.49, 12.55], [5.76, 9.96, 12.84], [2.26, 11.95, 13.79], [2.26, 7.97, 13.79], [5.4, 13.95, 14.75], [6.35, 8.51, 15.04], [6.35, 11.41, 15.04], [1.3, 13.95, 15.57], [2.09, 10.0, 15.74], [3.68, 15.38, 16.2], [3.72, 12.49, 16.3], [4.63, 9.91, 16.46], [1.15, 11.96, 17.45], [1.27, 8.04, 17.48], [4.6, 14.06, 18.51], [5.48, 8.42, 18.63], [5.35, 11.39, 18.51], [0.22, 13.25, 19.81], [1.07, 10.15, 19.35], [2.4, 15.18, 19.59], [2.81, 12.38, 19.46], [3.73, 9.84, 19.98], [1.0, 6.33, 31.87], [1.4, 4.6, 31.35], [5.95, 7.18, 31.31], [3.07, 5.44, 30.92], [1.07, 4.73, 29.55], [2.66, 5.62, 29.06], [5.98, 5.62, 29.03], [3.15, 3.84, 28.54], [2.22, 5.8, 27.23], [2.7, 4.02, 26.72], [0.49, 6.68, 26.72], [4.3, 4.91, 26.21], [2.26, 4.22, 24.9], [3.85, 5.09, 24.38], [0.53, 5.1, 24.39], [5.45, 5.96, 23.85], [3.38, 5.28, 22.57], [4.98, 6.16, 22.01], [1.61, 6.14, 22.05], [6.55, 7.03, 21.46], [2.11, 8.99, 31.87], [2.51, 7.26, 31.35], [0.42, 9.84, 31.31], [4.18, 8.1, 30.92], [2.17, 7.39, 29.55], [3.77, 8.27, 29.06], [0.45, 8.27, 29.03], [4.25, 6.5, 28.54], [3.32, 8.45, 27.23], [3.81, 6.68, 26.72], [1.6, 9.34, 26.72], [5.41, 7.56, 26.21], [3.36, 6.86, 24.9], [4.96, 7.74, 24.38], [1.63, 7.73, 24.39], [6.55, 8.62, 23.85], [4.51, 7.91, 22.57], [6.13, 8.77, 22.03], [2.72, 8.78, 22.17], [1.03, 9.66, 21.53], [3.21, 11.65, 31.87], [3.61, 9.91, 31.35], [1.53, 12.5, 31.31], [5.28, 10.76, 30.92], [3.28, 10.05, 29.55], [4.87, 10.93, 29.06], [1.55, 10.93, 29.03], [5.36, 9.16, 28.54], [4.43, 11.11, 27.23], [4.92, 9.34, 26.72], [2.7, 11.99, 26.72], [6.51, 10.22, 26.2], [4.47, 9.52, 24.9], [6.07, 10.4, 24.37], [2.74, 10.4, 24.41], [1.03, 11.28, 23.87], [5.65, 10.59, 22.54], [0.63, 11.45, 22.03], [3.92, 11.53, 22.14], [2.2, 12.38, 21.61], [4.32, 14.3, 31.87], [4.72, 12.57, 31.35], [2.63, 15.15, 31.31], [6.39, 13.41, 30.92], [4.38, 12.7, 29.55], [5.98, 13.58, 29.06], [2.66, 13.59, 29.03], [6.46, 11.81, 28.54], [5.53, 13.77, 27.23], [6.02, 11.99, 26.72], [3.81, 14.65, 26.72], [0.98, 12.87, 26.21], [5.58, 12.17, 24.89], [0.54, 13.06, 24.38], [3.86, 13.07, 24.38], [2.13, 13.95, 23.88], [0.1, 13.24, 22.55], [1.71, 14.12, 22.06], [5.01, 14.16, 22.03], [3.25, 15.03, 21.54], [5.42, 1.02, 31.87], [5.83, 15.22, 31.35], [3.74, 1.87, 31.31], [0.86, 0.13, 30.92], [5.49, 15.36, 29.55], [0.45, 0.3, 29.06], [3.76, 0.3, 29.03], [0.94, 14.47, 28.54], [6.64, 0.49, 27.23], [0.49, 14.65, 26.72], [4.92, 1.37, 26.72], [2.09, 15.53, 26.21], [0.04, 14.83, 24.9], [1.64, 15.72, 24.39], [4.95, 15.71, 24.39], [3.23, 0.66, 23.88], [1.19, 15.9, 22.57], [2.76, 0.85, 22.05], [6.11, 0.87, 22.12], [4.36, 1.74, 21.59], [6.53, 3.68, 31.87], [0.3, 1.94, 31.35], [4.84, 4.53, 31.31], [1.97, 2.79, 30.92], [6.6, 2.08, 29.55], [1.56, 2.96, 29.06], [4.87, 2.96, 29.03], [2.04, 1.19, 28.54], [1.11, 3.14, 27.23], [1.6, 1.37, 26.72], [6.02, 4.02, 26.72], [3.2, 2.25, 26.22], [1.15, 1.55, 24.9], [2.75, 2.44, 24.39], [6.06, 2.44, 24.41], [4.34, 3.32, 23.89], [2.29, 2.64, 22.59], [3.88, 3.53, 22.05], [0.55, 3.52, 22.13], [5.46, 4.37, 21.55]], "largest_force_eV_per_A": 0.019}, "notes_on_the_results": {"known_limit": "Where a line on other endings gives only their values, their warnings weren't printed. Such an ending may have a field, charge in its bands, next to no gap or rearranged atoms, as about half of those in a test of junctions did. ", "warnings": ["The interface has rearranged, moving an atom of Pd in Pd₃Te₂ by 1.4 Å. The work includes that, and another search could end elsewhere."]}, "run_times": ["structure search with the learned potential PET-MAD and D3 (200 atoms): 625 s on 16 vCPUs (AMD EPYC).", "r²SCAN+rVV10 relaxation of a slab in our DFT code, 7 runs (80 to 200 atoms): 162 to 3,939 s each on 16 vCPUs (AMD EPYC, Intel Xeon).", "r²SCAN+rVV10 single point of a slab in our DFT code, 7 runs (80 to 200 atoms): 114 to 1,427 s each on 16 vCPUs (AMD EPYC, Intel Xeon)."]}